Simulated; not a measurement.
{"formula": "Fe2Ni", "space_group": "C2/m", "property": "Bader charges", "method": {"name": "r²SCAN, with Bader's analysis of the density", "program": "our DFT code", "known_error": "In our tests on over 100 crystals, our DFT code's and VASP's mean charges of an element differed by 0.01 e in the median, and by about 0.3 e at most, in perchlorates, where our DFT code's match a calculation with all the electrons."}, "notes": ["Sites are numbered by element in the order of the structure's list, and are given only where an element's atoms differ by 0.05 e or more.", "A Bader charge is not an oxidation state: in a salt it's usually smaller, and in an alloy it also counts how the atoms share the space.", "Our own script averages the atoms' charges, and gives any maximum of the density on a bond between two like atoms of a non-metal or metalloid to those atoms.", "Electrons between the atoms, as in an electride, count as an atom's unless the density has a maximum there.", "The remaining notes are on the crystal's structure and ground state.", "r²SCAN puts the magnetic metals Cr, Fe and Co too low in energy beside many of their compounds, so one that has been made can seem unstable, most of all where that element is among its competing phases.", "r²SCAN can give a metal moments that are too large, or that the real one lacks, and can choose the wrong order."], "caution": "The crystal's structure or ground state is in some doubt; see the notes after the results.", "structure": {"cell": {"a": 8.916, "b": 2.885, "c": 5.646, "beta": 108.36}, "sites": [["Fe", "2a", 0, 0, 0], ["Fe", "2c", 0, 0, 0.5], ["Fe", "4i", 0.3322, 0, 0.1691], ["Ni", "4i", 0.3378, 0, 0.6717]], "relaxed_in": "r²SCAN", "starting_structure": "a calculated one from the Alexandria database"}, "values": {"mean_charges_e": {"Fe": 0.17, "Ni": -0.35}, "charges_of_unlike_sites_e": {"Fe1": 0.21, "Fe2": 0.22, "Fe3": 0.13}, "mean_basin_volumes_Å3": {"Fe": 11.2, "Ni": 12.1}}, "ground_state": {"method": "r²SCAN", "program": "our DFT code", "energy_above_hull_meV_per_atom": 47, "magnetic_order": "ferromagnetic"}, "notes_on_the_results": {"notes": ["The remaining notes are on the crystal's structure and ground state.", "The crystal's relaxation moved far from the starting structure.", "Another structure of this formula, one from Alexandria in space group Cmcm, lies 10 meV per atom below the crystal."]}, "run_times": {"this_property": ["Our DFT code, r²SCAN single point with Bader charges (6 atoms, 1,600 k-points, spin-polarised): 52 s on 16 vCPUs (AMD EPYC)."]}}